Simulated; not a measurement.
{"film": "amorphous In–Zn oxide (In:Zn = 1:1)", "defect": "one H in an oxygen vacancy", "method": "Plane-wave PAW DFT in VASP 6.6.1, with the potentials In_d, Ga_d_GW, Zn, O and H, at 450 eV, in a periodic amorphous cell of about 72 metal atoms, made self-consistent at the one k-point (¼, ¼, ¼). Each run begins with a rough one in PBEsol, which in a charged cell gives a BRMIX warning, as it starts from neutral atoms. Every run is a single point at a structure that r²SCAN relaxed in our DFT code, in a cell that a learned potential had quenched. A defect's structure is a minimum from a search about one site. It needn't be the lowest there, nor its charge the stable one. The cell has one defect for about 100 O, and a uniform background cancels any charge. Its O are matched to the perfect film's by the least movement, which also names any vacant site, and a distance from the defect is from the nearest of that site and its H. r²SCAN and LAK are meta-GGAs, and HSE06 is a screened hybrid. A quadrupole coupling, as NMR sees it, is C_Q = eQV_zz/h, where V_zz is the largest principal value in size of the electric field gradient at the nucleus, with the atoms at rest and no spin. η is that tensor's asymmetry, from 0 to 1, and near 1 the sign of C_Q means little. Q is 2.85783 for ²H, −25.58 for ¹⁷O, 772 for ¹¹⁵In, 107 for ⁷¹Ga and 122 for ⁶⁷Zn, in mb (Pyykkö, Mol. Phys. 116, 1328, 2018), the last good to 8%. The cores are frozen, so their polarisation is left out. The atoms described are any H, any hydroxyl's O, the nearest metal to any H on metal and, where electrons are trapped, the nearby metal or pair of metals whose spheres gain most s electrons in r²SCAN. Beside an H, those must also match the metals that hold the electrons in our DFT code. If that leaves no O or no metal, the most changed one is added, which is that within 4 Å whose 1s level the defect moves most, up or down. In, Ga and Zn count as bonded to O within 2.65, 2.35 and 2.5 Å, and to H within 2.45, 2.2 and 2.25, and H to O within 1.3.", "film's_making": "The film is modelled by 7 cubic, periodic and stoichiometric cells of 162 atoms, with no surface and no hydrogen of their own. A learned potential cooled each from a melt, at 10 K/ps from 1,900 to 700 K, at no pressure. 5 more of this film's cells were dropped for beginning to crystallise. r²SCAN relaxed the cells to zero pressure, though a cube keeps a shear stress of about 1 GPa, and aged them: it put a vacancy (neutral, and +2) or a proton at each O, or a hydride beside each metal atom, relaxed, undid that and relaxed again, and kept any form that was over 0.04 eV lower with no O–O or metal–metal bond. A wider search can still find lower ones. A sputtered or ALD film isn't made so, and its structure may differ.", "known_errors": "Against PySCF's r²SCAN with all electrons in 11 small molecules, the gradients at In, Ga and Zn were on average 10 to 12% too small with the usual potentials, and 2 to 4% with semicore ones, which free the next s and p shells. With either they were about 4% too small at O, and 3% too large at H. In four cells of amorphous InGaZnO₄, semicore potentials raised In's by 10%, Ga's by 9% and Zn's by 4%. No value here is corrected for that. In five defects' cells with the usual potentials, a cutoff of 600 eV or four k-points moved an element's in r²SCAN by under 1% on average. No larger cell was tried, and no second code has repeated a film.", "lab_check": "Against seven measured couplings of Zn, Ga and O in crystalline oxides and hydroxides, r²SCAN's median miss was 20%, which misses our bar of 15%, LAK's 20% and HSE06's 18%. r²SCAN's were 20 to 26% too small at three Ga, 43% at the one Zn, and up to 17% too large at three O. With semicore potentials, which we tried afterwards, its median miss was 18%. We found none at In or H, or in a film.", "series": "Quadrupole couplings: single H atoms in oxygen vacancies in amorphous In–Zn oxide (In:Zn = 1:1)", "cell": {"name": "cell 5, site 105", "atoms_with_no_defect": "In36 Zn36 O90", "side_Å": 12.79, "film's_density_g/cm³": 6.32}, "charge": "−1", "hydrogen_is": "H on metal", "metals_about_the_vacant_site_in_the_perfect_film": "InZn2", "atoms_within_4_Å_of_the_defect_or_described_below,_by_their_numbers_in_this_cell,_xyz_in_Å": "the vacant site: -0.86 -0.88 1.28; H 161: 0.00 0.00 0.00; Zn 69: -2.28 -1.34 0.48; Zn 54: -0.10 0.97 1.43; Zn 61: -0.79 0.46 -1.51; In 20: -1.36 -1.84 2.79; O 92: 0.04 0.24 3.30; O 118: 1.40 2.07 0.51; O 146: -2.56 0.19 -0.69; O 105: 0.36 -0.02 -3.01; O 128: 1.08 -3.12 0.46; Zn 48: 2.34 -1.81 0.89; O 129: -1.56 2.36 1.25; Zn 58: 2.90 0.93 0.62; O 138: -0.75 2.45 -1.78; O 141: 3.06 -0.59 -0.62; O 107: -2.81 -2.96 -0.53; O 157: -0.12 -3.42 3.46; O 80: -4.25 -1.42 1.19; Zn 39: -3.22 1.56 0.54; O 115: 2.73 -0.41 2.14; In 8: 1.30 3.00 -1.45; O 142: -1.90 -1.26 4.72; In 23: 2.53 -0.44 -2.61; Zn 45: 0.88 -4.14 2.03; O 79: -2.98 -3.70 2.95", "about_this_form": ["In r²SCAN this form's highest filled level lies over the conduction edge or within 0.3 eV of it, so in a larger cell the band may take its electrons.", "Its H is bonded as at charge +1, and metals nearby trap the two further electrons. Except in Ga-rich films with no In, such forms nearly always lie over their site's form at +1 in HSE06, even with the Fermi level at the conduction edge."], "nuclei": [{"nucleus": "²H of atom 161", "is": "an H on metal", "neighbours_(and_how_many_O_each_metal_has)": "Zn at 1.73 Å (3 O), Zn at 1.77 Å (3 O); nearest O at 2.54 and 2.66 Å", "C_Q_MHz": {"r²SCAN": 0.046, "LAK": 0.047, "HSE06": 0.048}, "η": {"r²SCAN": 0.4, "LAK": 0.39, "HSE06": 0.41}}, {"nucleus": "¹⁷O of atom 79", "is": "the most changed O within 4 Å", "neighbours_(and_how_many_O_each_metal_has)": "Zn at 1.94 Å (4 O), Zn at 2.02 Å (4 O), In at 2.17 Å (6 O), In at 2.47 Å (4 O)", "from_the_defect_Å": 3.9, "in_the_perfect_film": "Zn at 1.98 Å (4 O), Zn at 2.10 Å (4 O), In at 2.20 Å (6 O), In at 2.31 Å (5 O)", "moved_from_there_Å": 0.24, "in_the_perfect_film_in_r²SCAN": {"C_Q_MHz": 1.7, "η": 0.57}, "C_Q_MHz": {"r²SCAN": -2.5, "LAK": -2.39, "HSE06": -2.68}, "η": {"r²SCAN": 0.59, "LAK": 0.65, "HSE06": 0.58}}, {"nucleus": "⁶⁷Zn of atom 54", "is": "the nearest metal to an H on metal", "neighbours": "O at 2.01, 2.03 and 2.07 Å; H at 1.73 Å; nearest metal Zn at 3.06 Å", "from_the_defect_Å": 1.73, "in_the_perfect_film": "O at 1.95, 2.02, 2.03 and 2.07 Å; nearest metal Zn at 3.21 Å", "moved_from_there_Å": 0.24, "in_the_perfect_film_in_r²SCAN": {"C_Q_MHz": -16.1, "η": 0.29}, "C_Q_MHz": {"r²SCAN": 15.0, "LAK": 15.4, "HSE06": 15.3}, "η": {"r²SCAN": 0.82, "LAK": 0.84, "HSE06": 0.88}}, {"nucleus": "¹¹⁵In of atom 20", "is": "a metal with a share of the trapped electrons", "neighbours": "O at 2.08, 2.12, 2.47 and 2.56 Å; nearest metal Zn at 2.54 Å", "from_the_defect_Å": 1.86, "in_the_perfect_film": "O at 2.03, 2.03, 2.06, 2.31 and 2.54 Å; nearest metal Zn at 3.12 Å", "moved_from_there_Å": 0.27, "s_electrons_gained_in_r²SCAN": 0.17, "in_the_perfect_film_in_r²SCAN": {"C_Q_MHz": 361, "η": 0.58}, "C_Q_MHz": {"r²SCAN": -447, "LAK": -457, "HSE06": -475}, "η": {"r²SCAN": 0.77, "LAK": 0.74, "HSE06": 0.75}}], "other_atoms_within_4_Å": {"columns": "the atom (and its neighbours), its distance from the defect in Å, C_Q in MHz in the perfect film in r²SCAN, the same here in r²SCAN, LAK and HSE06, and η here in r²SCAN", "rows": ["Zn 69 (3 O, was 4 O) 1.70 31.1 19.7 20.5 20.7 0.65", "Zn 61 (3 O and 1 H, was 4 O) 1.77 -27.0 -20.2 -20.4 -21.0 0.65", "O 92 (In3Zn) 2.47 2.94 -3.92 -3.77 -4.04 0.71", "O 118 (In2Zn2) 2.54 -1.31 -1.03 -1.03 -1.07 0.84", "O 146 (Zn4) 2.66 -2.72 2.48 2.37 2.52 0.45", "O 105 (In3Zn) 3.03 -2.27 -2.36 -2.29 -2.38 0.38", "O 128 (InZn2) 3.07 5.14 4.82 4.61 4.97 0.52", "Zn 48 (4 O) 3.09 -30.6 -29.7 -29.9 -31.6 0.21", "O 129 (In2Zn2) 3.09 2.81 2.39 2.21 2.52 0.66", "Zn 58 (4 O) 3.11 18.2 19.9 20.4 20.2 0.78", "O 138 (In2Zn2) 3.12 3.34 2.51 2.35 2.68 0.51", "O 141 (In2Zn2) 3.18 2.53 2.62 2.39 2.78 0.75", "O 107 (In2Zn2) 3.39 1.57 -1.34 -1.24 -1.50 0.72", "O 157 (InZn3) 3.43 2.39 1.89 1.75 2.02 0.32", "O 80 (InZn3) 3.43 -1.49 -1.87 -1.77 -2.06 0.78", "Zn 39 (4 O) 3.48 36.7 34.5 35.2 34.9 0.54", "O 115 (InZn3) 3.49 3.36 3.23 3.12 3.33 0.49", "In 8 (6 O) 3.57 -59 64 63 66 0.50", "O 142 (In2Zn) 3.61 3.45 3.66 3.28 3.93 0.34", "In 23 (6 O) 3.66 -213 -216 -215 -230 0.83", "Zn 45 (3 O) 3.77 51.3 50.2 51.2 51.0 0.22"]}, "run_times": ["r²SCAN ground state, with core levels and field gradients, in VASP, 2 runs (162 atoms): 1,131 to 1,143 s each on 16 vCPUs (AMD EPYC).", "LAK ground state, with core levels and field gradients, in VASP (162 atoms): 765 s on 16 vCPUs (AMD EPYC).", "HSE06 ground state, with core levels and field gradients, in VASP (162 atoms): 2,458 s on 16 vCPUs (AMD EPYC)."]}